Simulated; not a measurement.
{"formula": "C28H40NiO2P2", "space_group": "P-1", "property": "band gap under pressure", "method": {"name": "r²SCAN+rVV10, from cells of slightly less and more volume with the shape and atoms relaxed, at 0 K", "program": "dft", "known_error": "In our tests of r²SCAN on nine mostly stiff crystals without moments, the gap's dE/d ln V was on average 1.0 eV from the measured one and its dE/dP 7 meV per GPa, though a soft crystal's error per GPa can be many times that."}, "notes": ["Its molecules, chains or layers are only weakly bound to one another, so the modulus, and any slope per GPa, is rough.", "The remaining notes are on the crystal's structure and ground state.", "In a crystal of molecules, the gap in r²SCAN+rVV10 was typically 35 to 45% narrower than by G₀W₀ in our tests."], "caution": "Some of these results are doubtful; see the notes after them.", "values": {"gap_slope_with_pressure_meV_per_GPa": 43.9, "gap_slope_with_log_volume_eV": -0.41, "least_direct_gap_slope_with_log_volume_eV": -0.38, "hydrostatic_bulk_modulus_GPa": 9.3}, "structure": {"cell": {"a": 8.273, "b": 9.81, "c": 10.021, "alpha": 62.69, "beta": 66.18, "gamma": 81.35}, "sites": [["Ni", "1a", 0, 0, 0], ["H", "2i", 0.0138, 0.2806, 0.3227], ["H", "2i", 0.0095, 0.9908, 0.6327], ["H", "2i", 0.0989, 0.5759, 1.0125], ["H", "2i", 0.0941, 0.6804, 0.4091], ["H", "2i", 0.1895, 0.6817, 0.7046], ["H", "2i", 0.1852, 0.8118, 0.5128], ["H", "2i", 0.2449, 0.3309, 0.0317], ["H", "2i", 0.2529, 0.0829, 0.6535], ["H", "2i", 0.2452, 0.4993, 0.5876], ["H", "2i", 0.2711, 0.1084, 0.2725], ["H", "2i", 0.2945, 0.3056, 0.7797], ["H", "2i", 0.3438, 1.0161, 0.5021], ["H", "2i", 0.3507, 0.9025, 0.6967], ["H", "2i", 0.3234, -0.0113, 0.1722], ["H", "2i", 0.3529, 0.4959, 0.0667], ["H", "2i", 0.3666, 0.1177, 0.8656], ["H", "2i", 0.4562, 0.319, 0.5022], ["H", "2i", 0.474, 0.1382, 0.1059], ["H", "2i", 0.4906, 0.2775, 0.8185], ["H", "2i", 0.5084, 0.3171, 0.2407], ["C", "2i", 0.0816, 0.686, 0.0162], ["C", "2i", 0.0924, 0.9043, 0.6885], ["C", "2i", 0.1132, 0.7715, 0.6439], ["C", "2i", 0.1265, 0.7129, 0.12], ["C", "2i", 0.1846, 0.6, 0.3741], ["C", "2i", 0.2127, 0.5993, 0.2273], ["C", "2i", 0.2507, 0.217, 0.0348], ["C", "2i", 0.2704, 0.9814, 0.6318], ["C", "2i", 0.2699, 0.4983, 0.4732], ["C", "2i", 0.3281, 0.4949, 0.1819], ["C", "2i", 0.3335, 0.1063, 0.1544], ["C", "2i", 0.3573, 0.2309, 0.8639], ["C", "2i", 0.3871, 0.3963, 0.426], ["C", "2i", 0.4158, 0.3948, 0.2798], ["P", "2i", 0.0222, 0.1566, 0.0916], ["O", "2i", 0.0967, 0.8425, 0.1331]], "relaxed_in": "r²SCAN+rVV10", "starting_structure": "a measured one from the Crystallography Open Database"}, "ground_state": {"method": "r²SCAN+rVV10", "program": "dft", "energy_above_hull_meV_per_atom": 136, "band_gap_eV": 2.33, "magnetic_order": "none"}, "notes_on_the_results": {"notes": ["With 2% less and more volume (steps of 0.02 in ln V), and the shape and atoms relaxed, the pressure changes by +0.20 and −0.17 GPa, which is a bulk modulus of 9.3 GPa. Each 1% of volume changes a by 0.25%, b by 0.40% and c by 0.26%, and the angles too.", "The r²SCAN+rVV10 gap changes by +8 meV when squeezed and by −8 meV when stretched, so dE/d ln V is −0.41 eV and dE/dP is 43.9 meV per GPa.", "The least direct gap changes by +8 meV when squeezed and by −8 meV when stretched, so its dE/d ln V is −0.38 eV and its dE/dP is 41.2 meV per GPa.", "A slope of under 1 eV in the volume is within the method's error, so even its sign is unsure.", "The remaining notes are on the crystal's structure and ground state.", "Its volume ends 6% smaller than in the measured structure from which it began. The calculation leaves out thermal and zero-point expansion."]}, "run_times": {"this_property": ["r²SCAN+rVV10 relaxation in a fixed cell, 11 runs (73 atoms, 80 k-points): from 46 s (6 steps) to 5.3 min (9 steps) on 16 vCPUs, summing to 26 min.", "r²SCAN+rVV10 single point with band energies, 3 runs (73 atoms, 18 k-points, bands at 65 k-points): 40 to 58 s each on 16 vCPUs (Intel Xeon), summing to 2.5 min.", "Together these used 7.5 vCPU-hours."]}}